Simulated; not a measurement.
{"material": "amorphous Ta₂O₅ on monolayer WSe₂", "family": "amorphous insulators on monolayer channels", "design": {"channel": "WSe2", "host": "Ta", "guest": null, "share": 0.2, "nitrogen": 0}, "what": "one periodic stack of amorphous Ta₂O₅ and monolayer WSe₂, with two interfaces", "formula": "Ta34W12H8O89Se24", "method": "A stack is periodic, with one perfect trigonal prismatic sheet of 12 formula units between the two faces of a film of the insulator. The film was melted and quenched alone by the learned potential PET-MAD, with every mass set to 25 u, and four hydrogens on each face, which extra anions balance (two H₂O in an oxide). Restraints kept it within 21 Å, the anions apart, and each hydrogen on an anion near its face. That potential, with D3's dispersion, laid the sheet on the film and set the stack's height. Then r²SCAN+rVV10 relaxed its atoms for up to about eight steps at Γ, and r²SCAN at one other k-point lined up the sheet and the film's middle by the potentials at their atoms. The insulator's edges are medians over 6 cells of the glass alone, which PET-MAD quenched and r²SCAN relaxed. They are from PBE0 with 1/ε∞ of exact exchange, in one snapshot of PET-MAD's zero-point and 300 K vibrations. The sheet is cut from the 2H crystal, as r²SCAN+rVV10 relaxes that. Its edges are the free sheet's in HSE06, each moved as spin–orbit coupling moves r²SCAN's. The code is our DFT code, but for the crystal, the spin–orbit shifts and the glass's ε∞, which are VASP's.", "check_against_measurements": {"summary": "This method failed its check, against 20 barriers for holes by photoemission on MoS₂ and WS₂ of one or more layers. A change of insulator was 1.31 eV off (root mean square), where 0.5 was allowed and predicting no change gives 1.28. The values were 1.0 eV off, and the worst, one each of TiO₂ and ZnO, 2.5 eV. Three changes of channel on silica were 0.95 eV off, against 0.57. Six conduction edges by internal photoemission were from 0.4 eV too low to 1.4 eV too high. These figures are from before hydrogen was tethered to the anions in the melt. The channel's gap, which the barrier for electrons subtracts, is unchecked, as are the density, the permittivity and the bonds.", "properties": {}}, "caveats": ["The barriers rest on the dipoles of the film's faces, which the potential and the assumed amount of hydrogen set, and the standard errors leave that out. The potential feels no long-range field, and nothing keeps a film unpolarised. So a stack's barriers are for the film's middle, between faces whose own can differ by 2 eV. An insulator that is grown on a sheet may meet it quite differently, and its screening of the sheet's gap isn't included.", "A stack has a gap if r²SCAN gives it over 0.3 eV at its one k-point. The others are averaged in, and the mean is unsound if they are the majority.", "By our own rule, a cell is partly crystallised if its cations' strongest Bragg peak is over half a perfect crystal's. Glassy ones have 0.15 to 0.4 of it, and some lie between.", "The hybrid's gaps of these glasses can miss those of real films by about 2 eV either way. Silica's is 9.9 eV against a measured 8.9 (Afanas'ev and Stesmans, 2000).", "The quick quench leaves defects in some films, such as molecules of water, or silicon with under four anions."], "this_stack": {"electron_barrier_ev": 0.709, "hole_barrier_ev": 3.208, "r2scan_gap_at_one_k_point_ev": 2.068}, "mean_of_all_stacks": {"electron_barrier_ev": 0.277, "hole_barrier_ev": 3.639, "percent_with_a_gap": 100.0}, "partly_crystallised": false, "strongest_bragg_peak_of_the_cations": 0.361, "closest_pair_across_without_hydrogen": {"atoms": "Se–O", "angstrom": 3.12}, "hydrogens_on_no_anion": 0, "quench_ps": 13.8, "structure_from_learned_potential": {"lattice_angstrom": [[11.424, 0.0, 0.0], [-5.712, 9.894, 0.0], [0.0, 0.0, 27.593]], "sites_fractional": [["W", 0.1758, 0.6758, 0.0627], ["Se", 0.8409, 0.3415, 0.0023], ["Se", 0.8405, 0.3398, 0.1216], ["W", 0.3414, 0.009, 0.0628], ["Se", 0.0091, 0.6758, 0.003], ["Se", 0.0088, 0.6773, 0.122], ["W", 0.1747, 0.175, 0.0623], ["Se", 0.8416, 0.8421, 0.0023], ["Se", 0.8414, 0.8421, 0.1227], ["W", 0.3406, 0.5081, 0.0625], ["Se", 0.0081, 0.175, 0.0019], ["Se", 0.0081, 0.1753, 0.1225], ["W", 0.5077, 0.842, 0.0627], ["Se", 0.1752, 0.5091, 0.0021], ["Se", 0.1737, 0.5078, 0.1226], ["W", 0.5073, 0.3409, 0.0628], ["Se", 0.1757, 0.0092, 0.0018], ["Se", 0.1747, 0.0092, 0.123], ["W", 0.6745, 0.6754, 0.0626], ["Se", 0.3417, 0.3418, 0.0021], ["Se", 0.3406, 0.3415, 0.1229], ["W", 0.8413, 0.0087, 0.0624], ["Se", 0.5074, 0.675, 0.0025], ["Se", 0.5076, 0.6748, 0.1228], ["W", 0.6728, 0.1734, 0.0623], ["Se", 0.3419, 0.8428, 0.0026], ["Se", 0.3412, 0.842, 0.1232], ["W", 0.8416, 0.5086, 0.0626], ["Se", 0.5073, 0.175, 0.0023], ["Se", 0.5076, 0.1749, 0.1231], ["W", 0.0092, 0.844, 0.0623], ["Se", 0.6748, 0.5077, 0.0031], ["Se", 0.675, 0.5088, 0.1228], ["W", 0.0087, 0.3415, 0.0621], ["Se", 0.6741, 0.0078, 0.0021], ["Se", 0.6746, 0.0081, 0.1229], ["O", 0.0767, 0.1673, 0.3421], ["O", 0.2081, 0.5317, 0.785], ["O", 0.9011, 0.1234, 0.4422], ["Ta", 0.3338, 0.342, 0.4693], ["O", 0.2255, 0.6776, 0.36], ["O", 0.2624, 0.729, 0.8919], ["O", 0.916, 0.2868, 0.2499], ["O", 0.7706, 0.7342, 0.4535], ["Ta", 0.6736, 0.3576, 0.485], ["Ta", 0.9203, 0.7159, 0.4699], ["Ta", 0.3811, 0.567, 0.7756], ["O", 0.6135, 0.9023, 0.7101], ["O", 0.709, 0.8312, 0.836], ["Ta", 0.0387, 0.4782, 0.2655], ["Ta", 0.9793, 0.2256, 0.5114], ["Ta", 0.9746, 0.1545, 0.7442], ["O", 0.4595, 0.8, 0.4224], ["O", 0.0246, 0.3069, 0.5745], ["O", 0.5848, 0.4029, 0.7917], ["O", 0.9033, 0.0167, 0.2793], ["O", 0.9714, 0.9448, 0.8517], ["O", 0.5358, 0.8548, 0.6138], ["O", 0.3791, 0.524, 0.4504], ["O", 0.3669, 0.138, 0.8033], ["O", 0.8212, 0.1713, 0.346], ["O", 0.2205, 0.0028, 0.676], ["Ta", 0.0914, 0.3951, 0.6349], ["O", 0.9917, 0.0242, 0.7065], ["O", 0.4592, 0.0374, 0.7188], ["Ta", 0.4357, 0.3175, 0.8348], ["O", 0.8513, 0.7364, 0.7284], ["Ta", 0.1962, 0.9858, 0.439], ["O", 0.1332, 0.976, 0.3758], ["O", 0.1134, 0.3765, 0.3033], ["Ta", 0.5695, 0.1208, 0.5578], ["O", 0.8546, 0.4926, 0.744], ["O", 0.2151, 0.8453, 0.6043], ["O", 0.9982, 0.9373, 0.457], ["Ta", 0.4925, 0.9189, 0.669], ["O", 0.3648, 0.9882, 0.4285], ["O", 0.6813, 0.9079, 0.4804], ["O", 0.5231, 0.3755, 0.4759], ["O", 0.3464, 0.5341, 0.3539], ["O", 0.9533, 0.6544, 0.4077], ["O", 0.9623, 0.3183, 0.7689], ["O", 0.7072, 0.074, 0.5634], ["O", 0.2186, 0.603, 0.2458], ["O", 0.3931, 0.4567, 0.8245], ["O", 0.0137, 0.5332, 0.8993], ["Ta", 0.3855, 0.5411, 0.581], ["Ta", 0.0304, 0.4987, 0.7564], ["O", 0.9442, 0.7784, 0.5379], ["O", 0.0641, 0.644, 0.8034], ["O", 0.2553, 0.3797, 0.6351], ["O", 0.8244, 0.5358, 0.4928], ["O", 0.1459, 0.9557, 0.7625], ["Ta", 0.5077, 0.9691, 0.4522], ["Ta", 0.3285, 0.0805, 0.7339], ["O", 0.482, 0.9267, 0.5212], ["O", 0.9494, 0.8506, 0.6365], ["O", 0.9417, 0.0532, 0.5324], ["O", 0.3914, 0.2398, 0.6284], ["Ta", 0.8353, 0.9274, 0.4379], ["Ta", 0.15, 0.0411, 0.8296], ["O", 0.5134, 0.5423, 0.6228], ["O", 0.6643, 0.3109, 0.5545], ["O", 0.7554, 0.8457, 0.5767], ["Ta", 0.9437, 0.1876, 0.301], ["Ta", 0.6487, 0.8366, 0.7718], ["O", 0.7284, 0.3355, 0.421], ["O", 0.2573, 0.1963, 0.8677], ["O", 0.0007, 0.2552, 0.6804], ["O", 0.3636, 0.2535, 0.7211], ["O", 0.1423, 0.3044, 0.4812], ["O", 0.8107, 0.0244, 0.7691], ["O", 0.3271, 0.7699, 0.6808], ["O", 0.8673, 0.2925, 0.4853], ["O", 0.9491, 0.7247, 0.8946], ["O", 0.4649, 0.7618, 0.7886], ["O", 0.677, 0.6537, 0.9082], ["Ta", 0.0974, 0.7091, 0.8666], ["O", 0.3407, 0.3103, 0.2936], ["Ta", 0.1585, 0.6882, 0.6416], ["O", 0.4856, 0.6876, 0.54], ["O", 0.0188, 0.5187, 0.6177], ["O", 0.4915, 0.0592, 0.624], ["O", 0.65, 0.0663, 0.4099], ["Ta", 0.0123, 0.8675, 0.7008], ["Ta", 0.2903, 0.0505, 0.6052], ["O", 0.1143, 0.5223, 0.6963], ["Ta", 0.0543, 0.576, 0.3862], ["Ta", 0.4231, 0.3885, 0.6682], ["O", 0.0688, 0.7322, 0.6892], ["O", 0.1567, 0.0352, 0.2775], ["Ta", 0.7231, 0.5462, 0.7494], ["Ta", 0.8202, 0.7592, 0.862], ["O", 0.5348, 0.3588, 0.8926], ["Ta", 0.8212, 0.235, 0.4151], ["O", 0.98, 0.3866, 0.3899], ["O", 0.1371, 0.0485, 0.5827], ["O", 0.9422, 0.7813, 0.3062], ["O", 0.1047, 0.1642, 0.7872], ["Ta", 0.9461, 0.9128, 0.5733], ["O", 0.6064, 0.4662, 0.6958], ["Ta", 0.2555, 0.3419, 0.3398], ["O", 0.6063, 0.6593, 0.7579], ["O", 0.9835, 0.542, 0.3171], ["O", 0.5845, 0.1553, 0.4852], ["Ta", 0.0124, 0.9618, 0.3217], ["O", 0.2559, 0.5862, 0.6075], ["O", 0.1237, 0.8181, 0.4703], ["O", 0.3459, 0.402, 0.5385], ["O", 0.2579, 0.1449, 0.4746], ["O", 0.8549, 0.921, 0.3727], ["O", 0.311, 0.3048, 0.4003], ["O", 0.7916, 0.6399, 0.8144], ["O", 0.9545, 0.5223, 0.2152], ["Ta", 0.6227, 0.8755, 0.5488], ["O", 0.369, 0.4872, 0.7169], ["Ta", 0.3279, 0.6231, 0.4094], ["O", 0.1816, 0.9039, 0.856], ["O", 0.3837, 0.0864, 0.5473], ["O", 0.1627, 0.574, 0.4415], ["H", 0.2339, 0.1276, 0.2774], ["H", 0.2922, 0.6211, 0.2674], ["H", 0.9381, 0.6951, 0.3065], ["H", 0.8855, 0.459, 0.1935], ["H", 0.9209, 0.4881, 0.9094], ["H", 0.6003, 0.6671, 0.9092], ["H", 0.2546, 0.6554, 0.9114], ["H", 0.5994, 0.4521, 0.9013]]}, "structure_after_r2scan": {"lattice_angstrom": [[11.424, 0.0, 0.0], [-5.712, 9.894, 0.0], [0.0, 0.0, 27.593]], "sites_fractional": [["W", 0.2086, 0.6843, 0.0617], ["Se", 0.8738, 0.3498, 0.001], ["Se", 0.8739, 0.3481, 0.1211], ["W", 0.3739, 0.0172, 0.0616], ["Se", 0.0429, 0.6844, 0.0011], ["Se", 0.0427, 0.6862, 0.1219], ["W", 0.2078, 0.1835, 0.0612], ["Se", 0.8737, 0.8502, 0.0007], ["Se", 0.8749, 0.8508, 0.1217], ["W", 0.3733, 0.516, 0.0619], ["Se", 0.0412, 0.1833, 0.0005], ["Se", 0.0413, 0.1834, 0.1218], ["W", 0.5412, 0.8514, 0.0621], ["Se", 0.2081, 0.5174, 0.0009], ["Se", 0.2065, 0.516, 0.122], ["W", 0.5412, 0.3502, 0.0616], ["Se", 0.2082, 0.0174, 0.0004], ["Se", 0.2071, 0.0171, 0.1219], ["W", 0.7081, 0.6834, 0.0615], ["Se", 0.3748, 0.3507, 0.0009], ["Se", 0.3741, 0.3495, 0.1222], ["W", 0.8742, 0.0172, 0.0612], ["Se", 0.5396, 0.6839, 0.0022], ["Se", 0.5411, 0.6834, 0.1221], ["W", 0.7062, 0.1823, 0.0612], ["Se", 0.3753, 0.8513, 0.0013], ["Se", 0.3744, 0.851, 0.1225], ["W", 0.8756, 0.5177, 0.0616], ["Se", 0.5401, 0.1835, 0.0008], ["Se", 0.5407, 0.1834, 0.1221], ["W", 0.0416, 0.8512, 0.061], ["Se", 0.7089, 0.5165, 0.0014], ["Se", 0.7084, 0.5172, 0.1222], ["W", 0.0414, 0.3497, 0.061], ["Se", 0.7069, 0.0164, 0.0008], ["Se", 0.7084, 0.0176, 0.1223], ["O", 0.0636, 0.1631, 0.3421], ["O", 0.2015, 0.5312, 0.7837], ["O", 0.8966, 0.1243, 0.4424], ["Ta", 0.3262, 0.339, 0.4695], ["O", 0.215, 0.6822, 0.3625], ["O", 0.2493, 0.7255, 0.8935], ["O", 0.9017, 0.2795, 0.2487], ["O", 0.7629, 0.7343, 0.4555], ["Ta", 0.6674, 0.3555, 0.485], ["Ta", 0.9137, 0.7154, 0.4708], ["Ta", 0.3743, 0.5662, 0.7755], ["O", 0.6039, 0.9005, 0.7102], ["O", 0.7009, 0.8271, 0.8362], ["Ta", 0.0203, 0.4716, 0.2633], ["Ta", 0.9704, 0.2232, 0.5119], ["Ta", 0.9646, 0.1534, 0.7451], ["O", 0.4494, 0.7959, 0.4239], ["O", 0.0153, 0.3023, 0.5753], ["O", 0.5764, 0.401, 0.7914], ["O", 0.8923, 0.0092, 0.2804], ["O", 0.9621, 0.9424, 0.8526], ["O", 0.5263, 0.8536, 0.6139], ["O", 0.3702, 0.5213, 0.4513], ["O", 0.3578, 0.1368, 0.8031], ["O", 0.8121, 0.1715, 0.3455], ["O", 0.2107, 0.0042, 0.676], ["Ta", 0.0848, 0.3933, 0.6351], ["O", 0.9773, 0.0197, 0.7077], ["O", 0.4482, 0.0339, 0.7187], ["Ta", 0.4264, 0.3152, 0.8354], ["O", 0.8447, 0.7334, 0.7284], ["Ta", 0.1915, 0.9826, 0.4393], ["O", 0.1249, 0.9728, 0.3769], ["O", 0.0991, 0.3706, 0.3015], ["Ta", 0.5613, 0.1186, 0.5582], ["O", 0.8453, 0.4903, 0.7438], ["O", 0.2095, 0.8455, 0.6048], ["O", 0.9928, 0.9359, 0.458], ["Ta", 0.4825, 0.9166, 0.67], ["O", 0.3598, 0.9852, 0.4295], ["O", 0.6716, 0.9104, 0.481], ["O", 0.516, 0.3719, 0.4743], ["O", 0.328, 0.53, 0.3552], ["O", 0.9448, 0.6537, 0.4085], ["O", 0.9532, 0.3182, 0.7696], ["O", 0.7, 0.0724, 0.5641], ["O", 0.197, 0.5938, 0.2418], ["O", 0.3843, 0.454, 0.8238], ["O", 0.992, 0.5215, 0.8912], ["Ta", 0.3778, 0.5387, 0.5808], ["Ta", 0.0221, 0.4985, 0.7565], ["O", 0.9374, 0.7751, 0.5394], ["O", 0.0611, 0.6478, 0.8013], ["O", 0.2486, 0.378, 0.6349], ["O", 0.8166, 0.5343, 0.493], ["O", 0.1353, 0.9543, 0.7623], ["Ta", 0.5046, 0.9671, 0.453], ["Ta", 0.3192, 0.0792, 0.7344], ["O", 0.4738, 0.9257, 0.5224], ["O", 0.9418, 0.8507, 0.6369], ["O", 0.9295, 0.0471, 0.5308], ["O", 0.3841, 0.2387, 0.6286], ["Ta", 0.8301, 0.9273, 0.4399], ["Ta", 0.1399, 0.0376, 0.8303], ["O", 0.5062, 0.5409, 0.6222], ["O", 0.6562, 0.3087, 0.5544], ["O", 0.7457, 0.8417, 0.5771], ["Ta", 0.9308, 0.1822, 0.2997], ["Ta", 0.6412, 0.8355, 0.7731], ["O", 0.7254, 0.3356, 0.4209], ["O", 0.2481, 0.1937, 0.8677], ["O", 0.9957, 0.2544, 0.681], ["O", 0.3558, 0.2527, 0.721], ["O", 0.1349, 0.3019, 0.4828], ["O", 0.7996, 0.0261, 0.7704], ["O", 0.3186, 0.7651, 0.6817], ["O", 0.8589, 0.2904, 0.4859], ["O", 0.9426, 0.7238, 0.8954], ["O", 0.4575, 0.7604, 0.7894], ["O", 0.6653, 0.6421, 0.9074], ["Ta", 0.0863, 0.7039, 0.8662], ["O", 0.3296, 0.3102, 0.295], ["Ta", 0.1511, 0.6871, 0.6419], ["O", 0.4764, 0.6857, 0.5396], ["O", 0.0134, 0.5184, 0.6169], ["O", 0.4833, 0.0581, 0.6243], ["O", 0.645, 0.0645, 0.4102], ["Ta", 0.0042, 0.8672, 0.7015], ["Ta", 0.2821, 0.0498, 0.6054], ["O", 0.1035, 0.519, 0.6959], ["Ta", 0.0435, 0.5732, 0.3857], ["Ta", 0.4175, 0.3885, 0.6685], ["O", 0.0624, 0.7321, 0.6893], ["O", 0.1505, 0.0339, 0.2796], ["Ta", 0.7141, 0.5436, 0.7504], ["Ta", 0.8114, 0.7553, 0.8639], ["O", 0.5277, 0.3576, 0.8922], ["Ta", 0.8166, 0.2339, 0.4146], ["O", 0.9787, 0.3834, 0.3906], ["O", 0.1287, 0.0468, 0.5823], ["O", 0.936, 0.7792, 0.3065], ["O", 0.0952, 0.1619, 0.787], ["Ta", 0.9371, 0.9099, 0.5737], ["O", 0.5992, 0.466, 0.6958], ["Ta", 0.2399, 0.339, 0.3398], ["O", 0.6007, 0.6597, 0.7575], ["O", 0.9721, 0.5336, 0.3179], ["O", 0.5787, 0.153, 0.4854], ["Ta", 0.0035, 0.9586, 0.3224], ["O", 0.2495, 0.5844, 0.6087], ["O", 0.117, 0.8162, 0.4716], ["O", 0.3401, 0.3988, 0.5387], ["O", 0.2516, 0.1427, 0.4747], ["O", 0.8508, 0.9194, 0.375], ["O", 0.2958, 0.303, 0.4008], ["O", 0.7852, 0.6398, 0.8149], ["O", 0.9283, 0.5178, 0.2178], ["Ta", 0.6135, 0.8731, 0.5499], ["O", 0.3634, 0.4872, 0.7165], ["Ta", 0.3154, 0.6195, 0.4113], ["O", 0.1707, 0.8999, 0.855], ["O", 0.3752, 0.084, 0.5475], ["O", 0.1509, 0.5704, 0.4427], ["H", 0.2279, 0.1261, 0.279], ["H", 0.2764, 0.6102, 0.2596], ["H", 0.9213, 0.6888, 0.304], ["H", 0.8536, 0.4679, 0.1961], ["H", 0.9122, 0.4734, 0.9107], ["H", 0.5995, 0.665, 0.919], ["H", 0.2429, 0.653, 0.9133], ["H", 0.589, 0.4529, 0.9006]]}, "definitions": "The barrier for holes is the channel's valence edge less the insulator's, and that for electrons is the insulator's conduction edge less the channel's. By our own rule, the glass's valence edge passes over one filled level for every 20 anions, which in oxides usually puts it 0.2 to 0.7 eV under the highest, and with nitrogen can put it further. Its conduction edge passes over up to as many empty levels that are spread over fewer than ten atoms.", "run_times": ["r²SCAN and HSE06 on the channel in our DFT code, 2 runs (3 to 12 atoms): 24 to 45 s each on 16 vCPUs (AMD EPYC, Intel Xeon).", "melt, quench and vibrations of the glass with PET-MAD, 6 runs (98 atoms): 900 to 1,981 s each on 4 vCPUs (AMD EPYC, Intel Xeon).", "r²SCAN relaxation of the glass in our DFT code, 6 runs (98 atoms): 135 to 507 s each on 16 vCPUs (AMD EPYC, Intel Xeon).", "levels of the glass in our DFT code, once with HSE06 and twice with dielectric-dependent PBE0, 6 runs (98 atoms): 205 to 414 s each on 16 vCPUs (AMD EPYC).", "melt and quench of the film with PET-MAD, 16 runs (131 atoms): 1,099 to 2,170 s each on 4 vCPUs (AMD EPYC, Intel Xeon).", "relaxation of the sheet on the film with PET-MAD and D3, 16 runs (167 atoms): 365 to 688 s each on 4 vCPUs (AMD EPYC).", "r²SCAN+rVV10 relaxation of the stack in our DFT code, 16 runs (167 atoms): 73 to 326 s each on 16 vCPUs (AMD EPYC, Intel Xeon)."]}